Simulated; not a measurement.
{"formula": "AgHg2GaS4", "space_group": "I-42m", "property": "electronic permittivity and Born charges", "method": {"name": "HSE06 perturbation theory, with the ions held, on the structure from r²SCAN", "program": "dft", "known_error": "In our tests of HSE06 on 19 crystals without moments, the electronic permittivity was typically 2% from the measured one, and at worst 35% too low."}, "notes": ["The structure's stability wasn't tested in HSE06.", "The values leave out spin–orbit coupling.", "The remaining notes are on the crystal's structure and ground state.", "r²SCAN puts Cu's and Ag's filled d levels too high, so such a compound's gap is typically 0.6 to 1.1 eV too narrow, and can close."], "caution": "Some of these results are doubtful; see the notes after them.", "values": {"electronic_permittivity": null, "refractive_index": null, "principal_refractive_indices": null, "birefringence": null, "reflectance_below_the_gap": null, "electronic_polarisability_Å3_per_formula_unit": null, "electronic_permittivity_tensor": null, "born_charges_e": null}, "structure": {"cell": {"a": 5.842, "c": 11.123}, "sites": [["Ag", "2a", 0, 0, 0], ["Hg", "4d", 0, 0.5, 0.25], ["Ga", "2b", 0, 0, 0.5], ["S", "8i", 0.2304, 0.2304, 0.3856]], "relaxed_in": "r²SCAN", "starting_structure": "a calculated one, made by putting other elements into a structure from the Materials Project or the Crystallography Open Database and relaxing it with the learned potential PET-OMat"}, "ground_state": {"method": "r²SCAN", "program": "dft", "energy_above_hull_meV_per_atom": 18, "magnetic_order": "none"}, "notes_on_the_results": {"notes": ["The numbers that follow are only as calculated, and are too unsure to count as results. The response to a field didn't converge with the k-points of our usual mesh, and no finer one was run.", "Electronic permittivity ε∞, with the ions held: 6.61 in the plane of a and b and 6.46 along c, with a mean of 6.56. Well below the gap and above the vibrations, the mean gives a refractive index of 2.561, and the birefringence is 0.028, with the lower index for a field along c.", "Born charges in e, as means over directions: Ag +1.18, Hg +2.72, Ga +2.77, S −2.35 (principal values −2.95, −2.51 and −1.59).", "Where the gap without exact exchange is narrow or closed, as it is here, HSE06's electronic permittivity can be far off."]}, "run_times": {"this_property": ["HSE06 single point (8 atoms, 75 k-points): 89 s on 16 vCPUs (AMD EPYC).", "HSE06 DFPT permittivity and Born charges with their ground state (8 atoms, 75 k-points): 17 min on 16 vCPUs (AMD EPYC).", "Together these used 4.9 vCPU-hours."]}}